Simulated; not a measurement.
{"formula": "MgGaAlO4", "space_group": "P4_122", "property": "orbital make-up of the electronic states", "method": {"name": "r²SCAN, with Löwdin's projections of the states", "program": "our DFT code", "known_error": "In our tests on 61 crystals, our DFT code and VASP agreed within 0.05 eV on a centre and 1 point on a share nine times in ten, but another choice of orbitals often changes a share by 10 to 60% of itself, and typically moves a centre by 0.1 eV, or by 0.3 for an early metal's d and 0.7 for a metal's p."}, "notes": ["Our DFT code projects the states on free atoms' orbitals, made orthogonal by Löwdin's method, and our own script averages over energy, so counts and shares are approximate.", "A shell's centre is the mean energy of the middle 80% of its filled states, over all its element's atoms, and its marks are the means around their 10% and 90% points. Its count includes its share of the bonds, so a formally empty shell has one too.", "What a shell has below the lowest energy that is counted, as in the 2s bands of N, O and F, is left out, so its count can be short.", "Energies are from the valence-band top, and states are counted down to −12 eV, or −17 for Ga 4s. A shell may have gaps between its marks, so its centre is a mean and needn't be a level. Weight in a distant band can pull a mark far out, and the centre too.", "The shares of the highest filled and the lowest empty state are means over any states that are degenerate with them. Those within 0.3 eV can differ, since a flatter band nearby can outweigh that state.", "The remaining notes are on the crystal's structure and ground state.", "The gap in r²SCAN is typically 20 to 30% too narrow, by our tests."], "caution": "Some of these results are doubtful; see the notes after them.", "structure": {"cell": {"a": 5.774, "c": 8.158}, "sites": [["Mg", "4a", 0, 0.2442, 0], ["Ga", "4b", 0.5, 0.2418, 0], ["Al", "4c", 0.2535, 0.2535, 0.375], ["O", "8d", 0.0036, 0.2579, 0.7477], ["O", "8d", 0.2579, 0.4927, 0.9932]], "relaxed_in": "r²SCAN", "starting_structure": "a calculated one from the Open Quantum Materials Database"}, "values": {"filled_shells": {"Ga 4s": {"electrons_per_atom": 0.5, "centre_eV": -5.51, "lower_mark_eV": -6.1, "upper_mark_eV": -3.5}, "Ga 4p": {"electrons_per_atom": 0.8, "centre_eV": -3.46, "lower_mark_eV": -5.1, "upper_mark_eV": -1.6}, "Al 3p": {"electrons_per_atom": 0.7, "centre_eV": -3.12, "lower_mark_eV": -5.0, "upper_mark_eV": -1.5}, "O 2p": {"electrons_per_atom": 5.2, "centre_eV": -2.03, "lower_mark_eV": -4.8, "upper_mark_eV": -0.3}}, "shares_within_0.3_eV_of_the_valence_band_top_percent": {"O 2p": 97, "the rest": 3}, "shares_within_0.3_eV_of_the_conduction_band_bottom_percent": {"Ga 4s": 22, "O 2p": 6, "Al 3p": 1, "Ga 4p": 1, "the rest": 70}, "shares_of_the_highest_filled_state_percent": {"O 2p": 97, "the rest": 2}, "shares_of_the_lowest_empty_state_percent": {"Ga 4s": 22, "O 2p": 3, "the rest": 74}}, "ground_state": {"method": "r²SCAN", "program": "our DFT code", "energy_above_hull_meV_per_atom": 55, "magnetic_order": "none"}, "notes_on_the_results": {"notes": ["The rest of the states lies in shells that aren't named, such as most elements' outer s, or in no orbital, as between the atoms. At the conduction-band bottom it is so large that the named shells are a poor description. Most metals' empty p shells aren't projected on, so their neighbours' counts and shares take in part of that weight.", "The remaining notes are on the crystal's structure and ground state.", "The crystal lies 55 meV per atom above another structure of this formula, one from OQMD in space group P4_122 too but with its atoms arranged differently."]}, "run_times": {"this_property": ["Our DFT code, r²SCAN single point with density of states (28 atoms, 75 k-points, 700-point k-mesh for the density of states): 49 s on 16 vCPUs (AMD EPYC)."]}}